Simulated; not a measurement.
{"formula": "Cu2CdGeS4", "space_group": "Pmn2_1", "property": "relaxed structure and ground state", "method": {"name": "vdW-DF-cx", "program": "VASP 6.6.1", "in_general": "The crystal is relaxed with density functional theory in VASP, a plane-wave PAW code, using vdW-DF-cx, a nonlocal van der Waals functional, with spin. DFT starts from a learned potential's guess (PET-MAD or PET-OMat) where that lies near the starting structure, and from the starting structure too where the guess goes far. A few collinear magnetic orders are tried wherever a moment survives, and the relaxation keeps the starting symmetry unless such an order lowers it. All this is at 0 K, for perfectly ordered crystals, without zero-point energy, spin–orbit coupling or a Hubbard U. VASP gives the energies, forces and stresses, and our own optimiser moves the atoms and the cell, with the stress corrected for the finite cutoff."}, "values": {"volume_Å3_per_atom": 19.6, "density_g_per_cm3": 4.66, "formation_energy_eV_per_atom": -0.429, "band_gap_eV": 0.45, "least_direct_gap_eV": 0.45, "magnetic_order": "none"}, "structure": {"cell": {"a": 7.672, "b": 6.51, "c": 6.278}, "sites": [["Cu", "4b", 0.2488, 0.1733, 0], ["Cd", "2a", 0, 0.3434, 0.4971], ["Ge", "2a", 0, 0.6768, 0.9944], ["S", "2a", 0, 0.3418, 0.9002], ["S", "2a", 0, 0.7058, 0.3536], ["S", "4b", 0.2322, 0.8464, 0.8615]], "relaxed_in": "vdW-DF-cx", "starting_structure": "a measured one from the Crystallography Open Database", "before_relaxation": {"space_group": "Pmn2_1", "cell": {"a": 7.692, "b": 6.555, "c": 6.299}, "sites": [["Cu", "4b", 0.248, 0.176, 0], ["Cd", "2a", 0, 0.348, 0.495], ["Ge", "2a", 0, 0.679, 0.99], ["S", "2a", 0, 0.351, 0.894], ["S", "2a", 0, 0.699, 0.338], ["S", "4b", 0.226, 0.844, 0.859]]}}, "measured": ["Measured at an unlisted temperature: a = 7.692 Å, b = 6.555 Å and c = 6.299 Å (Parthé et al., Acta Crystallographica B 25, 1164, 1969; COD 2107119). The relaxed volume is 1.3% smaller. In the measured cell, the relaxed fractional coordinates put every atom within 0.09 Å of its measured place."], "notes_on_the_results": {"notes": ["Relaxed Cu₂CdGeS₄: space group Pmn2_1, 16 atoms in the primitive cell, 19.60 Å³ per atom, 4.66 g/cm³", "Neighbours: Cu has 4 S (2 at 2.28, 1 at 2.29 and 1 at 2.30 Å) [CuS₄ tetrahedron, angles 102 to 115°]. Cd has 4 S (1 at 2.52, 1 at 2.53 and 2 at 2.54 Å) [CdS₄ tetrahedron]. Ge has 4 S at 2.26 Å [GeS₄ tetrahedron, angles 104 to 112°]. S1 has 1 Ge at 2.26 Å, 2 Cu at 2.29 Å and 1 Cd at 2.53 Å. S2 has 1 Ge at 2.26 Å, 2 Cu at 2.28 Å and 1 Cd at 2.52 Å. S3 has 1 Ge at 2.26 Å, 2 Cu at 2.28 and 2.30 Å and 1 Cd at 2.54 Å. The shortest Cu–Cd distance is 3.69 Å, Cu–Ge 3.75 Å, Cd–Ge 3.80 Å and Cu–Cu 3.82 Å.", "Formation energy: −0.429 eV per atom, from fcc Cu (space group Fm-3m), hcp Cd (space group P6_3/mmc), Ge (space group Fd-3m) and orthorhombic S₈ (space group Fddd).", "Magnetism: no moments survive from a start with parallel spins.", "Band gap (vdW-DF-cx): 0.45 eV, direct, at Γ."]}, "run_times": {"this_calculation": ["VASP, vdW-DF-cx single point, 3 runs (16 atoms): from 61 s (3×3×3 k-mesh, spin-polarised, light settings) to 2.0 min (64 k-points) on 32 vCPUs (AMD EPYC), summing to 4.5 min.", "The learned potential PET-OMat, finite-difference Hessian to precondition DFT's relaxation (16 atoms): 8 s on 4 vCPUs (Intel Xeon).", "VASP, vdW-DF-cx relaxation (16 atoms, 36 k-points, 3 steps): 3.0 min on 32 vCPUs (AMD EPYC).", "VASP, vdW-DF-cx single point with band energies (16 atoms, 72 k-points, bands at 99 k-points): 3.4 min on 32 vCPUs (AMD EPYC).", "Together these used 5.8 vCPU-hours."]}}